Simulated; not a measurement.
{"formula": "Sr2Mg6Al3", "space_group": "P-62m", "property": "plasma frequency and Fermi velocity", "method": {"name": "r²SCAN", "program": "The DFT code and BoltzTraP2 26.3.1", "known_error": "In our tests on 28 metals, its plasma frequencies missed the measured ones by 13% in the median and were mostly too high, most of all in the magnets Fe and FeSn, at 1.7 and 2.6 times the measured."}, "notes": ["BoltzTraP2 interpolated the bands from 405 irreducible k-points. The sums over the Fermi surface are at 300 K, without spin–orbit coupling. The plasma frequency is Drude's, unscreened. All electrons are taken to have one mean free path λ, which isn't calculated. Correlations that make electrons heavier are left out."], "structure": {"cell": {"a": 8.553, "c": 4.704}, "sites": [["Sr", "2c", "1/3", "2/3", 0], ["Mg", "3f", 0.2049, 0, 0], ["Mg", "3g", 0.7186, 0, 0.5], ["Al", "3g", 0.3807, 0, 0.5]], "relaxed_in": "r²SCAN", "starting_structure": "a calculated one from the Alexandria database"}, "values": {"plasma_frequency_eV": 3.64, "rms_fermi_velocity_1e5_m_per_s": 4.94, "resistivity_times_mean_free_path_1e-16_ohm_m2": 19.4, "lowest_plasma_frequency_eV": 2.82, "highest_plasma_frequency_eV": 4.89, "resistivity_times_mean_free_path_along_best_axis_1e-16_ohm_m2": 11.1, "resistivity_times_mean_free_path_along_worst_axis_1e-16_ohm_m2": 31.0}, "ground_state": {"method": "r²SCAN", "program": "dft", "energy_above_hull_meV_per_atom": 101, "magnetic_order": "none"}, "notes_on_the_results": {"notes": ["The plasma frequency is 2.82 eV in the ab plane and 4.89 along c, with a root mean square of 3.64. On their own k-mesh, these sums have 0.56 states per eV and atom at the Fermi level.", "The resistivity times λ is 31.0 × 10⁻¹⁶ Ω m² in the ab plane and 11.1 along c, with a harmonic mean of 19.4."]}, "run_times": {"this_property": ["r²SCAN single point with band energies (11 atoms, 225 k-points, bands at 42 k-points): 24 s on 4 vCPUs (AMD EPYC).", "r²SCAN single point with band energies, 6 runs (11 atoms, 225 k-points): from 11 s (bands at 80 k-points) to 22 s (bands at 320 k-points) on 16 vCPUs (AMD EPYC), summing to 1.8 min.", "BoltzTraP2, band interpolation and Boltzmann transport, 4 runs (11 atoms, 8 bands): from 4 s (42 irreducible k-points) to 6 s (405 irreducible k-points) on 4 vCPUs (Intel Xeon), summing to 20 s.", "Together these used 31 vCPU-minutes."]}}